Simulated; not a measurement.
{"formula": "Ca3Mg2Al4", "space_group": "C2/m", "property": "electric field gradients and quadrupole couplings", "method": {"name": "r²SCAN", "program": "dft", "known_error": "In our tests on 74 crystals, 83 quadrupole couplings of various elements lay typically 10% from the measured ones, and within 25% four times in five, though small ones can be far off."}, "notes": ["The gradients are for atoms at rest. Vzz is the tensor's principal value of largest size. A coupling is the size of eQVzz/h, for the isotope's tabulated quadrupole moment Q (Stone, IAEA, INDC(NDS)-0833, 2021). A site's number counts its element's sites in the structure's order."], "caution": "Some of these results are doubtful; see the notes after them.", "structure": {"cell": {"a": 11.14, "b": 4.838, "c": 9.139, "beta": 117.99}, "sites": [["Ca", "2a", 0, 0, 0], ["Ca", "4i", 0.3444, 0, 0.3247], ["Mg", "4i", 0.3521, 0, 0.6812], ["Al", "4i", 0.0388, 0, 0.378], ["Al", "4i", 0.2437, 0, 0.9185]], "relaxed_in": "r²SCAN", "starting_structure": "a calculated one from the Alexandria database"}, "values": {"sites": {"Ca1": {"Vzz_1e21_V_per_m2": 2.01, "asymmetry": 0.69, "isotope": "43Ca", "quadrupole_coupling_size_MHz": 1.98, "highest_NQR_line_MHz": 0.404}, "Ca2": {"Vzz_1e21_V_per_m2": 1.05, "asymmetry": 0.03, "isotope": "43Ca", "quadrupole_coupling_size_MHz": 1.03, "highest_NQR_line_MHz": 0.222}, "Mg": {"Vzz_1e21_V_per_m2": 2.32, "asymmetry": 0.12, "isotope": "25Mg", "quadrupole_coupling_size_MHz": 11.2, "highest_NQR_line_MHz": 3.34}, "Al1": {"Vzz_1e21_V_per_m2": 1.56, "asymmetry": 0.98, "isotope": "27Al", "quadrupole_coupling_size_MHz": 5.53, "highest_NQR_line_MHz": 1.47}, "Al2": {"Vzz_1e21_V_per_m2": 1.7, "asymmetry": 0.59, "Vzz_axis": "towards a neighbouring Al", "isotope": "27Al", "quadrupole_coupling_size_MHz": 6.02, "highest_NQR_line_MHz": 1.7}}}, "ground_state": {"method": "r²SCAN", "program": "dft", "energy_above_hull_meV_per_atom": 78, "magnetic_order": "none"}, "notes_on_the_results": {"notes": ["By Löwdin's projections, Al1's p orbital along the axis of Vzz holds 0.89 electrons, and the two across it 1.00 each on average; Al2's p orbital along the axis of Vzz holds 0.76 electrons, and the two across it 0.90 each on average. These counts move charge from anions to cations, so they compare only between sites with like neighbours, and to about 0.03 electron. In our tests an imbalance of under 0.2 electron followed the gradient poorly.", "At Ca1, Ca2 and Mg, a coarser mesh of k-points may change the gradient by up to a quarter, or by 0.04 × 10²¹ V/m² where it is small.", "Where the asymmetry is near 1, Vzz's sign and axis say little."]}, "run_times": {"this_property": ["r²SCAN single point with electric field gradients, 2 runs (9 atoms): 14 s (980 k-points) and 20 s (1,920 k-points) on 16 vCPUs (AMD EPYC).", "r²SCAN single point (9 atoms, 400 k-points): 8 s on 16 vCPUs (AMD EPYC).", "Together these used 11 vCPU-minutes."]}}